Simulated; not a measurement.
{"formula": "C10H13ClN2O3S", "space_group": "P2_1", "property": "orbital make-up of the electronic states", "method": {"name": "r²SCAN+rVV10, with Löwdin's projections of the states", "program": "our DFT code", "known_error": "In our tests on 61 crystals, our DFT code and VASP agreed within 0.05 eV on a centre and 1 point on a share nine times in ten, but another choice of orbitals often changes a share by 10 to 60% of itself, and typically moves a centre by 0.1 eV, or by 0.3 for an early metal's d and 0.7 for a metal's p."}, "notes": ["Our DFT code projects the states on free atoms' orbitals, made orthogonal by Löwdin's method, and our own script averages over energy, so counts and shares are approximate.", "A shell's centre is the mean energy of the middle 80% of its filled states, over all its element's atoms, and its marks are the means around their 10% and 90% points. Its count includes its share of the bonds, so a formally empty shell has one too.", "Energies are from the valence-band top, and states are counted down to −12 eV. A shell may have gaps between its marks, so its centre is a mean and needn't be a level. Weight in a distant band can pull a mark far out, and the centre too.", "The shares of the highest filled and the lowest empty state are means over any states that are degenerate with them. Those within 0.3 eV can differ, since a flatter band nearby can outweigh that state.", "The rest of the states lies in shells that aren't named, such as most elements' outer s, or in no orbital, as between the atoms.", "The remaining notes are on the crystal's structure and ground state.", "In a crystal of molecules, the gap in r²SCAN+rVV10 was typically 35 to 45% narrower than by G₀W₀ in our tests."], "caution": "Some of these results are doubtful; see the notes after them.", "values": {"filled_shells": {"C 2p": {"electrons_per_atom": 2.8, "centre_eV": -4.44, "lower_mark_eV": -8.9, "upper_mark_eV": -1.1}, "H 1s": {"electrons_per_atom": 0.7, "centre_eV": -5.13, "lower_mark_eV": -9.6, "upper_mark_eV": -2.0}, "O 2p": {"electrons_per_atom": 4.8, "centre_eV": -3.09, "lower_mark_eV": -6.6, "upper_mark_eV": -1.0}, "N 2p": {"electrons_per_atom": 3.8, "centre_eV": -4.81, "lower_mark_eV": -9.3, "upper_mark_eV": -0.2}, "S 3p": {"electrons_per_atom": 1.5, "centre_eV": -7.13, "lower_mark_eV": -10.2, "upper_mark_eV": -4.1}, "Cl 3p": {"electrons_per_atom": 5.1, "centre_eV": -2.9, "lower_mark_eV": -6.3, "upper_mark_eV": -1.1}}, "shares_within_0.3_eV_of_the_valence_band_top_percent": {"N 2p": 50, "C 2p": 29, "O 2p": 10, "Cl 3p": 6, "H 1s": 3, "the rest": 2}, "shares_within_0.3_eV_of_the_conduction_band_bottom_percent": {"C 2p": 79, "S 3p": 4, "Cl 3p": 3, "O 2p": 3, "N 2p": 2, "H 1s": 1, "the rest": 8}, "shares_of_the_highest_filled_state_percent": {"N 2p": 41, "C 2p": 35, "O 2p": 10, "Cl 3p": 10, "H 1s": 2, "the rest": 1}, "shares_of_the_lowest_empty_state_percent": {"C 2p": 77, "S 3p": 4, "Cl 3p": 3, "O 2p": 3, "N 2p": 3, "H 1s": 1, "the rest": 9}}, "structure": {"cell": {"a": 5.823, "b": 8.805, "c": 11.772, "beta": 99.4}, "sites": [["C", "2a", 0.0136, 0, 0.3753], ["C", "2a", 0.0485, 0.8851, 0.2987], ["C", "2a", 0.0749, 0.4044, 0.9907], ["C", "2a", 0.0694, 0.2474, 0.7036], ["C", "2a", 0.1438, 0.4778, 0.5498], ["C", "2a", 0.2277, 0.2253, 0.6289], ["C", "2a", 0.264, 0.3411, 0.5538], ["C", "2a", 0.2211, 0.8297, 0.7749], ["C", "2a", 0.3691, 0.4202, 0.1635], ["C", "2a", 0.3905, 0.9057, 0.8705], ["H", "2a", 0.0398, 0.1593, 0.7637], ["H", "2a", 0.1104, 0.1051, 0.3765], ["H", "2a", 0.1107, 0.1006, 0.0683], ["H", "2a", 0.0518, 0.8113, 0.8007], ["H", "2a", 0.1752, 0.5658, 0.49], ["H", "2a", 0.1749, 0.6018, 0.0751], ["H", "2a", 0.1921, 0.8984, 0.6963], ["H", "2a", 0.324, 0.1201, 0.6294], ["H", "2a", 0.3089, 0.308, 0.1849], ["H", "2a", 0.2882, 0.7196, 0.7532], ["H", "2a", 0.3762, 0.4916, 0.2398], ["H", "2a", 0.3294, 0.0185, 0.8909], ["H", "2a", 0.4061, 0.8379, 0.9493], ["O", "2a", 0.0952, 0.2654, 0.98], ["O", "2a", 0.3409, 0.7748, 0.1759], ["O", "2a", 0.3952, 0.0414, 0.245], ["N", "2a", 0.0838, 0.9881, 0.086], ["N", "2a", 0.1973, 0.4875, 0.0745], ["S", "2a", 0.2443, 0.9181, 0.2021], ["Cl", "2a", 0.4662, 0.3143, 0.4626]], "relaxed_in": "r²SCAN+rVV10", "starting_structure": "a measured one from the Crystallography Open Database"}, "ground_state": {"method": "r²SCAN+rVV10", "program": "our DFT code", "energy_above_hull_meV_per_atom": 232, "magnetic_order": "none"}, "notes_on_the_results": {"notes": ["What a shell has below the lowest energy that is counted, as in the 2s bands of N, O and F, is left out, so its count can be short. That limit may run through a band here, so the marks and centres of S 3p may depend on it.", "The remaining notes are on the crystal's structure and ground state.", "Its volume ends 8% smaller than in the measured structure from which it began. The calculation leaves out thermal and zero-point expansion."]}, "run_times": {"this_property": ["Our DFT code, r²SCAN+rVV10 single point with density of states (60 atoms, 45 k-points, 350-point k-mesh for the density of states): 2.5 min on 16 vCPUs (AMD EPYC)."]}}